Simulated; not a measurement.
{"formula": "La2PtAgGe4", "space_group": "Amm2", "property": "electric field gradients and quadrupole couplings", "method": {"name": "r²SCAN", "program": "dft", "known_error": "These runs use's own PAW data, which differ from the ground state's."}, "notes": ["The gradients are for atoms at rest. Vzz is the tensor's principal value of largest size. A coupling is the size of eQVzz/h, for the isotope's tabulated quadrupole moment Q (Stone, IAEA, INDC(NDS)-0833, 2021). A site's number counts its element's sites in the structure's order.", "Spin–orbit coupling is left out, which can move the gradients at and beside Pt. In our tests it moved some heavy elements' by next to nothing, and Bi's in Bi₂Se₃ by over half.", "We haven't compared a gradient at Pt with measurement, so the known error doesn't cover it."], "caution": "Some of these results are doubtful; see the notes after them.", "values": {"sites": {"La1": {"Vzz_1e21_V_per_m2": -1.45, "asymmetry": 0.48, "isotope": "139La", "quadrupole_coupling_size_MHz": 7.24, "highest_NQR_line_MHz": 1.51}, "La2": {"Vzz_1e21_V_per_m2": 3.32, "asymmetry": 0.06, "isotope": "139La", "quadrupole_coupling_size_MHz": 16.6, "highest_NQR_line_MHz": 3.55}, "Pt": {"Vzz_1e21_V_per_m2": 2.54, "asymmetry": 0.74, "Vzz_axis": "along b"}, "Ag": {"Vzz_1e21_V_per_m2": -3.45, "asymmetry": 0.36}, "Ge1": {"Vzz_1e21_V_per_m2": -10.3, "asymmetry": 0.91, "isotope": "73Ge", "quadrupole_coupling_size_MHz": 48.9, "highest_NQR_line_MHz": 7.56}, "Ge2": {"Vzz_1e21_V_per_m2": 9.18, "asymmetry": 0.02, "isotope": "73Ge", "quadrupole_coupling_size_MHz": 43.5, "highest_NQR_line_MHz": 7.25}, "Ge3": {"Vzz_1e21_V_per_m2": 11.0, "asymmetry": 0.07, "isotope": "73Ge", "quadrupole_coupling_size_MHz": 52.1, "highest_NQR_line_MHz": 8.68}, "Ge4": {"Vzz_1e21_V_per_m2": 12.0, "asymmetry": 0.94, "isotope": "73Ge", "quadrupole_coupling_size_MHz": 57.0, "highest_NQR_line_MHz": 8.78}}}, "structure": {"cell": {"a": 4.437, "b": 4.456, "c": 17.615}, "sites": [["La", "2a", 0, 0, 0], ["La", "2b", 0.5, 0, 0.2137], ["Pt", "2a", 0, 0, 0.7893], ["Ag", "2b", 0.5, 0, 0.4376], ["Ge", "2a", 0, 0, 0.3558], ["Ge", "2a", 0, 0, 0.649], ["Ge", "2b", 0.5, 0, 0.5794], ["Ge", "2b", 0.5, 0, 0.8569]], "relaxed_in": "r²SCAN", "starting_structure": "a calculated one from the Open Quantum Materials Database"}, "ground_state": {"method": "r²SCAN", "program": "dft", "energy_above_hull_meV_per_atom": 37, "magnetic_order": "none"}, "notes_on_the_results": {"notes": ["By Löwdin's projections in the DFT code, Pt's d orbitals hold 8.93 electrons, and dxy + dx²−y² − (dxz + dyz)/2 − dz² is +0.04, with z along the axis of Vzz. These counts move charge from anions to cations, so they compare only between sites with like neighbours, and to about 0.03 electron. A positive imbalance makes Vzz more positive, but uneven p orbitals, which aren't counted, often outweigh it.", "The gradient at Pt is what is left of large parts that cancel.", "At La1, La2, Ag, Ge1, Ge2, Ge3 and Ge4, a coarser mesh of k-points may change the gradient by up to a quarter, or by 0.04 × 10²¹ V/m² where it is small.", "Where the asymmetry is near 1, Vzz's sign and axis say little."]}, "run_times": {"this_property": ["r²SCAN single point with electric field gradients (8 atoms, 2,400 k-points): 2.7 min on 4 vCPUs (Intel Xeon).", "r²SCAN single point with electric field gradients on a coarser k-mesh as a check (8 atoms, 1,050 k-points): 76 s on 4 vCPUs (Intel Xeon).", "r²SCAN single point (8 atoms, 512 k-points): 78 s on 4 vCPUs (Intel Xeon).", "Together these used 21 vCPU-minutes."]}}